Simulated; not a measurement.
{"material": "amorphous SiO₂/largely crystalline HfO₂ with an oxide layer of 75% Mg and 25% W", "family": "dipole layers between amorphous silica and largely crystalline hafnia", "design": {"dopant": "Mg", "codopant": "W", "share": 25}, "added_cations_1e14_per_cm2": {"Mg": 5.44, "W": 1.81}, "method": "Learned potentials made this structure. NEP89 quenched the two films, and PET-MAD relaxed them, and then, with every mass set to 25 u, melted the middle of the stack at 5000 K, held it at 3200 K for 4.5 ps, cooled it to 1400 K in 9 ps and then to 100 K, and relaxed it. r²SCAN at 500 eV (PAW, Γ point, dipole correction) then relaxed it for up to 12 steps, towards 0.12 eV/Å. Atoms tagged 0 stayed where the potentials put them, and those tagged 2 moved as one body. The undoped stacks' and crystalline oxides' values were calculated beforehand in the DFT code, with the same PAW files. A threshold shift is the vacuum step of a blank, which is the same stack with a layer of HfO₂, less this stack's.", "check_against_measurements": "This method missed its check: for six elements, differences between mean shifts were 0.32 V off, where 0.25 was allowed and predicting no change gives 0.44. That supports a large change's direction, and not its size. The other quantities are unchecked. No measured shift was compared for W.", "limits": "There is no silicon channel, gate metal or fixed charge, and the layer was put at the interface by hand. The potentials have no explicit long-range electrostatics. PET-MAD's energies favour large dipoles more than r²SCAN's do, so it probably exaggerates differences between layers. The slab's free faces can set its gap. The melt's height is fixed by an assumed volume for each oxide, which the added thickness mostly repeats.", "note": "This is one small glass. Its step scatters from glass to glass by 0.6 to 1.2 V, depending on the layer, so only the mean of many is a prediction. A state's shares are as the DFT code divides it among the atoms, and another division would give other shares.", "zero_of_the_shifts": "The blank only adds HfO₂ to HfO₂, which should shift nothing, yet its vacuum step lies 0.26 ± 0.05 V from that of the stack with no layer, for an unknown cause. So the zero of these shifts is unsure by about that much, and those from the blank were mostly more negative than the measured ones. This layer's mean shift is negative from the blank and positive from the stack with no layer, so the calculation doesn't show which way it moves a threshold.", "threshold_shift_of_all_cells_V": {"mean": -0.252, "standard_error": 0.067, "cells": 127, "mean_from_the_stack_with_no_layer": 0.016}, "r2SCAN": {"vacuum_step_hafnia_less_silica_eV": -0.565, "slab_gap_eV": 3.347, "highest_filled_state_shares": {"O": 0.94, "Si": 0.01, "Hf": 0.03, "Mg": 0.01, "W": 0.0}, "lowest_empty_state_shares": {"O": 0.41, "Si": 0.01, "Hf": 0.01, "Mg": 0.01, "W": 0.56}, "threshold_shift_V": -0.73, "largest_force_left_eV_per_angstrom": 0.088, "dopants": {"Mg": {"effective_coordination_number": 3.68, "oxygen_bond_angstrom": 2.0, "share_of_its_oxygens_on_Si": 0.56, "share_of_its_oxygens_on_Hf": 0.28}, "W": {"effective_coordination_number": 4.0, "oxygen_bond_angstrom": 1.788, "share_of_its_oxygens_on_Si": 0.25, "share_of_its_oxygens_on_Hf": 0.38}}, "Si_O_Si_bridges": 42, "oxygens_on_one_Si": 12, "O_O_bonds": 0}, "structure_from_the_learned_potentials": {"cell_angstrom": [10.5, 10.5, 29.0], "elements": "O O Si O O O O Si O O O Si O O O Si O Si Si O O O O O O O Si O Si Si O O O Si O O Si O Si O Si O O O O Si O O Si O Si O O O O Si O O Si O O Si Si O O Si Si O Si Si O O O O Hf O O O O O O O O O Hf Hf O Hf Hf O O Hf O Hf O O O Hf O Hf Hf O O O O O O Hf Hf O O O Hf Hf O O Hf O Hf O O Hf O O O Hf O O O O Hf Hf O Hf O O O Hf O O O O Hf Hf O O O Mg O O O Mg Mg O Mg O O O W Mg O Mg O W", "tags": "10001001100001100100101100100110101011111001100111110011100001001111001122121112221222121112211211212121222122111212121122221221111222112111212111111111111111111111", "positions_angstrom": [[6.449, 9.171, 10.036], [10.329, 9.98, 5.61], [3.38, 1.358, 6.313], [6.757, 5.049, 8.506], [0.706, 9.335, 10.097], [6.169, 8.656, 5.809], [4.841, 9.188, 7.992], [5.214, 6.191, 11.04], [5.394, 5.146, 14.079], [3.032, 5.545, 5.384], [8.821, 7.913, 5.686], [7.364, 7.682, 6.353], [7.902, 3.769, 6.538], [8.493, 7.572, 10.634], [1.861, 2.565, 9.576], [0.332, 0.782, 6.428], [10.494, 8.426, 7.718], [3.532, 2.391, 9.328], [10.331, 9.633, 8.807], [9.469, 2.91, 8.534], [0.841, 2.41, 13.438], [4.723, 3.605, 9.134], [6.165, 4.913, 10.899], [3.975, 1.446, 10.627], [10.488, 4.592, 6.829], [1.016, 7.548, 5.419], [0.324, 3.22, 9.595], [3.54, 8.05, 6.047], [9.413, 3.357, 6.973], [4.695, 6.385, 13.326], [7.13, 0.427, 12.158], [0.295, 0.471, 8.031], [10.259, 3.106, 11.095], [10.304, 8.426, 6.088], [5.837, 7.172, 12.251], [1.853, 0.997, 5.992], [0.708, 9.81, 11.662], [2.644, 1.974, 19.34], [3.667, 0.069, 11.494], [6.31, 2.623, 13.614], [10.146, 2.079, 12.333], [9.912, 2.078, 6.106], [6.963, 6.157, 6.049], [7.051, 2.569, 9.821], [0.732, 4.769, 9.283], [3.625, 4.202, 6.151], [1.872, 6.428, 7.55], [0.316, 8.643, 12.641], [7.844, 8.391, 9.459], [4.933, 7.062, 9.694], [6.26, 3.912, 9.609], [2.126, 0.023, 11.982], [3.558, 1.579, 7.92], [3.666, 2.724, 5.461], [10.432, 1.392, 16.068], [4.946, 8.674, 9.492], [8.178, 10.178, 17.929], [4.324, 0.111, 5.846], [2.386, 6.914, 6.066], [5.187, 4.408, 6.518], [7.48, 7.823, 7.952], [7.397, 1.406, 13.436], [4.714, 9.126, 6.39], [2.556, 3.998, 7.374], [7.605, 0.529, 14.754], [9.042, 5.297, 15.034], [6.49, 4.003, 14.477], [4.508, 10.12, 12.802], [6.7, 4.818, 6.895], [1.29, 4.928, 7.786], [9.993, 6.446, 14.351], [8.726, 9.821, 9.219], [6.349, 5.806, 23.551], [1.099, 8.56, 21.791], [3.012, 3.574, 18.145], [1.09, 5.833, 21.599], [0.646, 7.188, 17.663], [1.062, 9.859, 18.056], [6.405, 2.015, 19.612], [4.603, 8.562, 21.779], [4.601, 0.587, 21.594], [6.349, 0.556, 23.547], [9.578, 8.788, 16.027], [2.846, 5.808, 23.545], [9.851, 9.68, 22.088], [8.097, 1.843, 23.184], [4.574, 4.838, 17.926], [8.098, 7.092, 23.181], [1.116, 0.666, 19.554], [10.065, 1.972, 19.209], [2.895, 4.707, 19.922], [4.599, 1.845, 23.178], [4.597, 3.311, 21.788], [4.595, 0.898, 19.419], [9.847, 7.251, 19.816], [9.848, 8.245, 23.616], [4.026, 7.487, 14.178], [8.143, 0.97, 19.464], [6.346, 8.248, 23.603], [4.571, 6.149, 19.469], [4.598, 7.097, 23.172], [6.292, 4.738, 19.899], [6.346, 2.998, 23.612], [4.632, 2.306, 17.907], [1.094, 3.308, 21.788], [9.846, 5.803, 23.551], [8.105, 8.557, 21.791], [9.827, 8.662, 18.34], [9.844, 4.427, 22.081], [9.845, 2.996, 23.608], [4.679, 7.55, 17.933], [9.789, 4.699, 19.881], [8.032, 6.169, 19.544], [2.845, 4.428, 22.081], [9.804, 9.981, 19.984], [2.852, 8.247, 23.602], [2.927, 8.713, 17.97], [9.852, 0.555, 23.56], [9.665, 3.689, 18.022], [2.7, 7.209, 19.412], [2.846, 2.997, 23.608], [2.852, 9.68, 22.077], [8.104, 0.582, 21.603], [4.6, 5.832, 21.595], [7.918, 6.343, 15.802], [1.097, 1.844, 23.18], [2.853, 0.556, 23.545], [6.312, 7.292, 19.804], [4.568, 10.038, 17.945], [6.363, 10.014, 19.906], [6.314, 3.527, 18.064], [6.349, 4.429, 22.082], [8.095, 3.304, 21.788], [1.096, 7.094, 23.18], [1.12, 4.429, 18.06], [6.414, 3.696, 16.041], [8.096, 5.832, 21.599], [1.027, 6.022, 19.403], [9.78, 4.289, 16.026], [2.895, 9.978, 19.937], [1.094, 0.585, 21.599], [2.362, 0.483, 14.851], [6.355, 9.68, 22.077], [6.281, 8.732, 18.315], [3.842, 9.362, 10.399], [8.049, 7.649, 18.013], [8.086, 2.303, 17.734], [0.786, 7.562, 15.682], [3.918, 5.8, 11.967], [8.022, 4.852, 18.043], [2.448, 8.532, 16.063], [3.409, 9.256, 14.459], [6.276, 9.172, 12.538], [6.527, 8.792, 16.113], [7.525, 0.832, 10.316], [8.783, 2.238, 13.112], [7.974, 4.619, 14.027], [7.846, 8.27, 13.66], [1.357, 1.864, 15.144], [8.465, 0.911, 16.376], [2.329, 2.963, 16.141], [9.351, 7.424, 12.472], [10.168, 0.589, 11.702], [7.993, 8.104, 15.439]]}, "structure_after_r2SCAN": {"cell_angstrom": [10.5, 10.5, 29.0], "elements": "O O Si O O O O Si O O O Si O O O Si O Si Si O O O O O O O Si O Si Si O O O Si O O Si O Si O Si O O O O Si O O Si O Si O O O O Si O O Si O O Si Si O O Si Si O Si Si O O O O Hf O O O O O O O O O Hf Hf O Hf Hf O O Hf O Hf O O O Hf O Hf Hf O O O O O O Hf Hf O O O Hf Hf O O Hf O Hf O O Hf O O O Hf O O O O Hf Hf O Hf O O O Hf O O O O Hf Hf O O O Mg O O O Mg Mg O Mg O O O W Mg O Mg O W", "tags": "10001001100001100100101100100110101011111001100111110011100001001111001122121112221222121112211211212121222122111212121122221221111222112111212111111111111111111111", "positions_angstrom": [[6.429, 9.213, 10.004], [10.329, 9.98, 5.61], [3.38, 1.358, 6.313], [6.757, 5.049, 8.506], [0.619, 9.343, 10.151], [6.169, 8.656, 5.809], [4.841, 9.188, 7.992], [5.071, 6.257, 10.974], [4.916, 5.302, 13.926], [3.032, 5.545, 5.384], [8.821, 7.913, 5.686], [7.364, 7.682, 6.353], [7.902, 3.769, 6.538], [8.45, 7.606, 10.611], [1.822, 2.587, 9.545], [0.332, 0.782, 6.428], [10.494, 8.426, 7.718], [3.502, 2.429, 9.309], [10.331, 9.633, 8.807], [9.469, 2.91, 8.534], [0.58, 2.576, 13.321], [4.723, 3.605, 9.134], [6.061, 5.002, 10.895], [3.911, 1.502, 10.612], [10.488, 4.592, 6.829], [1.016, 7.548, 5.419], [0.297, 3.262, 9.575], [3.54, 8.05, 6.047], [9.413, 3.357, 6.973], [4.254, 6.548, 13.153], [6.863, 0.574, 12.008], [0.295, 0.471, 8.031], [10.142, 3.22, 11.023], [10.304, 8.426, 6.088], [5.527, 7.304, 12.205], [1.853, 0.997, 5.992], [0.562, 9.94, 11.679], [2.126, 2.476, 19.046], [3.557, 0.156, 11.48], [5.988, 2.845, 13.348], [9.902, 2.208, 12.237], [9.912, 2.078, 6.106], [6.963, 6.157, 6.049], [7.06, 2.645, 9.85], [0.728, 4.802, 9.274], [3.625, 4.202, 6.151], [1.872, 6.428, 7.55], [0.138, 8.864, 12.75], [7.815, 8.426, 9.438], [4.896, 7.109, 9.604], [6.236, 3.965, 9.64], [2.001, 0.134, 11.927], [3.558, 1.579, 7.92], [3.666, 2.724, 5.461], [10.087, 1.672, 15.914], [4.921, 8.722, 9.499], [7.692, 10.625, 17.648], [4.324, 0.111, 5.846], [2.386, 6.914, 6.066], [5.187, 4.408, 6.518], [7.48, 7.823, 7.952], [7.074, 1.619, 13.24], [4.714, 9.126, 6.39], [2.556, 3.998, 7.374], [7.231, 0.801, 14.597], [8.612, 5.564, 14.801], [6.098, 4.222, 14.233], [4.335, 10.262, 12.832], [6.7, 4.818, 6.895], [1.29, 4.928, 7.786], [9.671, 6.613, 14.146], [8.709, 9.839, 9.171], [5.846, 6.378, 23.28], [0.596, 9.132, 21.519], [2.529, 4.087, 17.894], [0.588, 6.404, 21.328], [0.134, 7.617, 17.405], [0.591, 10.305, 17.806], [5.912, 2.53, 19.356], [4.1, 9.134, 21.508], [4.099, 1.158, 21.322], [5.847, 1.128, 23.275], [9.164, 9.142, 15.795], [2.344, 6.379, 23.274], [9.349, 10.252, 21.817], [7.595, 2.415, 22.912], [4.117, 5.328, 17.648], [7.595, 7.664, 22.91], [0.622, 1.156, 19.287], [9.593, 2.468, 18.99], [2.417, 5.237, 19.649], [4.096, 2.416, 22.906], [4.095, 3.882, 21.517], [4.096, 1.401, 19.145], [9.326, 7.779, 19.538], [9.346, 8.816, 23.344], [3.452, 7.632, 13.91], [7.638, 1.438, 19.197], [5.844, 8.819, 23.331], [4.1, 6.65, 19.192], [4.096, 7.668, 22.901], [5.797, 5.277, 19.64], [5.844, 3.569, 23.341], [4.135, 2.803, 17.662], [0.592, 3.879, 21.516], [9.343, 6.374, 23.28], [7.602, 9.128, 21.519], [9.355, 9.145, 18.052], [9.342, 4.998, 21.81], [9.343, 3.567, 23.337], [4.199, 8.038, 17.676], [9.295, 5.236, 19.631], [7.539, 6.674, 19.258], [2.343, 5.0, 21.81], [9.304, 10.493, 19.701], [2.35, 8.818, 23.331], [2.455, 9.195, 17.739], [9.35, 1.126, 23.288], [9.19, 4.153, 17.824], [2.208, 7.722, 19.156], [2.344, 3.568, 23.336], [2.349, 10.251, 21.806], [7.602, 1.153, 21.332], [4.097, 6.404, 21.324], [7.529, 6.647, 15.54], [0.594, 2.415, 22.908], [2.351, 1.127, 23.273], [5.852, 7.83, 19.51], [4.088, 10.537, 17.661], [5.874, 10.54, 19.616], [5.836, 3.988, 17.816], [5.846, 5.0, 21.811], [7.593, 3.875, 21.517], [0.593, 7.666, 22.908], [0.628, 4.92, 17.816], [6.037, 3.913, 15.792], [7.594, 6.403, 21.328], [0.532, 6.53, 19.132], [9.274, 4.516, 15.802], [2.413, 10.506, 19.671], [0.592, 1.157, 21.328], [2.145, 0.801, 14.86], [5.853, 10.251, 21.806], [5.788, 9.239, 18.018], [3.834, 9.421, 10.424], [7.555, 8.105, 17.633], [7.631, 2.751, 17.532], [0.367, 7.908, 15.395], [3.666, 5.897, 11.725], [7.536, 5.312, 17.796], [2.021, 8.855, 15.858], [3.107, 9.483, 14.346], [6.061, 9.326, 12.495], [5.982, 9.122, 15.81], [7.477, 0.858, 10.219], [8.501, 2.404, 12.93], [7.548, 4.898, 13.775], [7.582, 8.536, 13.541], [1.05, 2.137, 15.047], [8.073, 1.407, 16.152], [1.894, 3.413, 15.943], [9.16, 7.632, 12.468], [10.001, 0.708, 11.616], [7.546, 8.44, 15.341]]}, "run_times": ["melt and quench of 2 cells with the learned potential PET-MAD, 64 runs (164 atoms): 1,999 to 5,488 s each on 4 vCPUs (AMD EPYC, Intel Xeon).", "r²SCAN relaxation, 128 runs (164 atoms): 104 to 896 s each on 16 vCPUs (AMD EPYC, Intel Xeon).", "HSE06 single point, 4 runs (164 atoms): 408 to 715 s each on 16 vCPUs (AMD EPYC, Intel Xeon)."]}